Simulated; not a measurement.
{"formula": "Ba2ScPaO6", "space_group": "Fm-3m", "property": "spin–orbit splittings at the band edges", "method": {"name": "r²SCAN with spin–orbit coupling", "program": "dft", "known_error": "In our tests on 11 semiconductors with no atom heavier than tellurium, r²SCAN's split-off energies were typically 5% under the measured ones (in Carrier and Wei, arXiv:cond-mat/0403409), while its gaps are usually too narrow, and its spin splittings have had only one test against measurement (Sakano et al., arXiv:1205.3005)."}, "notes": ["The bands, and so the gap, were made self-consistent with spin–orbit coupling, with no atom moved.", "The crystal has an inversion, which with time reversal keeps every level twofold, so no band's spins are split.", "The remaining notes are on the crystal's structure and ground state.", "Few compounds of Pa have been made, so a missing competing phase is likelier than usual.", "Where empty 5f levels set the gap, that in r²SCAN can be far narrower than a hybrid functional's, and we haven't tested it against measurement.", "With spin–orbit coupling a gap in r²SCAN is usually too narrow, so it needn't be nearer the real one than the gap without."], "structure": {"cell": {"a": 8.56}, "sites": [["Ba", "8c", 0.25, 0.25, 0.25], ["Sc", "4a", 0, 0, 0], ["Pa", "4b", 0.5, 0.5, 0.5], ["O", "24e", 0.2466, 0, 0]], "relaxed_in": "r²SCAN", "starting_structure": "a calculated one from the Materials Project"}, "values": {"r²SCAN_gap_without_the_coupling_eV": 3.82, "r²SCAN_gap_with_the_coupling_eV": 3.51, "valence_top_at": "W", "conduction_bottom_at": "L", "valence_spin_splitting_meV": 0, "valence_spin_splitting_coefficient_α_eV_Å": 0, "conduction_spin_splitting_meV": 0, "conduction_spin_splitting_coefficient_α_eV_Å": 0}, "ground_state": {"method": "r²SCAN", "program": "dft", "energy_above_hull_meV_per_atom": 5, "magnetic_order": "none"}, "notes_on_the_results": {"notes": ["Without the coupling, neither edge is a threefold level that lies clear of the other bands, so no split-off energy is given.", "The remaining notes are on the crystal's structure and ground state.", "The crystal lies 5 meV per atom above another structure of this formula, one from our own calculations in space group I4/m."]}, "run_times": {"this_property": ["r²SCAN+SOC single point with band energies (10 atoms, 4×4×4 k-mesh, with a search for the band edges over many further k-points): 6 s on 16 vCPUs (Intel Xeon)."]}}